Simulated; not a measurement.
{"material": "amorphous SiO₂", "defect": "interstitial N", "method": "These results are calculated by density functional theory, in the hybrid HSE06 unless a key names another functional. The film is modelled by 6 periodic cells, with no surface, which were chosen from 12 for a low energy, a wide gap and few dangling bonds. First the learned potential PET-MAD-S 1.6 quenched them from the melt at about 80 K/ps, with springs to keep hot anions from pairing. r²SCAN then aged each by keeping whichever of over 100 local disturbances lowered it, and r²SCAN+rVV10 relaxed it to zero stress. Plain r²SCAN then relaxed its atoms once more. Each site is a random hollow of a cell. The film only relaxes about the defect, and isn't melted or annealed with it, so an impurity that was there during growth may be bonded otherwise. The search can move the defect by a bond or more, and to another place at each charge. Our plane-wave PAW DFT code relaxed each charge at fixed volume and spin, first in r²SCAN (500 eV) from distorted starts and from the neighbouring charges' structures, and then in HSE06 (450 eV) from the best of those, at the k-point (¼, ¼, ¼), with Γ too for the band edges. Spin–orbit coupling and zero-point motion are left out. Charged cells have Kumagai and Oba's correction, and vertical levels that of Gake et al., both in our own code, with the film's dielectric constants from perturbation theory in r²SCAN, at Γ in one to three of its cells.", "known_error": "In our tests, mostly on vacancies, H and main-group guests in oxides and nitrides, a site's thermodynamic level in HSE06 moved by 0.05 eV in VASP at the same structures (root mean square), by 0.2 in a cell four times as large, and by 0.2 with 60% more starts, which moved a mean of six sites by 0.1. Most hardly moved, and a few by 1 eV or more. Those starts moved HSE06's vertical levels by 0.4 eV, and formation energies in both HSE06 and r²SCAN by 0.2, apart from two sites in Si₃N₄. Where we compared them, HSE06's gaps of such cells lay from about 1.5 eV under measured ones (SiO₂ and AlN) to about 1 over (Nb₂O₅), so whether a level near an edge is in a real film's gap isn't settled.", "check_against_measurements": "In HSE06, eleven vertical levels in amorphous oxides were 0.9 eV from measured absorption, photoemission and detrapping energies (root mean square), which misses our bar of 0.6, though an absorption also has the attraction that these leave out. The error in a change was 1.2 eV, against 2.1 for predicting none. HSE06's thermodynamic levels in two silicate glasses failed against redox potentials in melts: under 80% of pairs were in order, and changes were worse than predicting none. A melt compensates each charge and these cells don't, and the errors follow the defect's charge, by about 1 eV for each unit.", "warnings": ["Some of these results are doubtful; see the notes after them."], "definitions": "A level is the Fermi level at which two relaxed charges are equal in energy, whatever barrier lies between them. A vertical level keeps the atoms of its first charge, and has no attraction between electron and hole. Each method's edges are its own highest filled and lowest empty levels of the same cell with nothing added. They can be tail states, and they and the film's own traps can lie on the miscoordinated atoms that a fast quench leaves. U is the level at which a charge gains an electron less that at which it loses one. It is given only at sites where every carrier is on or beside the defect, so its mean needn't be the difference of the mean levels. A carrier counts as spread if under about half of it lies in a sphere of 15 atoms' volume. So small a cell can't hold a shallow, hydrogen-like state. A state with no unpaired electron is spin-restricted. Each method has its own state of each charge, which is the lowest that it found, except that one with a spread carrier has to be 0.7 eV lower to count, and one with a carrier trapped elsewhere 0.5 eV. Charges that weren't tried can be lower, as the film itself can trap further carriers. A bond is any contact within 0.45 Å of the covalent radii's sum that no third atom bridges at over 80°. Formation energies have the Fermi level at the method's own valence edge, and exchange atoms with N₂ molecules. They leave out what the glass itself gained, where undoing the defect shows a gain. An atom's spin or share is that in its Voronoi cell.", "charges_tried": ["+1", "0", "−1", "−2"], "charges_left_out_as_too_large_for_the_cell": ["−3"], "site": "5 of 6", "place_angstrom": [7.71, 2.17, 10.58], "the_host_cells_atoms_by_number_of_bonds_in_r2scan": {"O": {"2": 72}, "Si": {"4": 36}}, "structure_before_relaxing_made_from_the_r2scan_host": {"lattice_angstrom": [[11.877, -0.06, -0.297], [-0.068, 11.385, -0.465], [-0.317, -0.476, 11.243]], "positions_angstrom": {"O1": [5.76, 6.25, 10.24], "O2": [6.48, -0.36, 7.38], "O3": [9.84, 4.15, 0.96], "O4": [4.8, 6.81, 7.69], "O5": [5.25, 3.54, -0.12], "O6": [11.4, 9.49, 7.95], "O7": [1.22, 1.02, 10.57], "O8": [0.94, 4.47, 8.99], "O9": [3.06, 2.71, 9.34], "O10": [4.76, 6.53, 3.7], "O11": [6.75, 5.13, 1.15], "O12": [8.39, 1.08, 6.36], "O13": [3.46, 5.29, 9.33], "O14": [11.2, 0.19, 5.59], "O15": [4.84, 10.05, 8.8], "O16": [8.43, 9.53, -0.23], "O17": [0.31, 7.93, 6.27], "O18": [10.52, 5.15, 7.31], "O19": [1.69, 4.62, 3.09], "O20": [1.73, 10.85, 5.32], "O21": [11.64, 9.66, 3.37], "O22": [7.74, 4.56, 10.16], "O23": [7.79, 10.16, 4.8], "O24": [3.38, 1.71, 6.04], "O25": [1.14, 8.69, 1.66], "O26": [3.09, -0.08, 7.99], "O27": [7.16, 10.96, 9.42], "O28": [11.54, 10.78, 1.01], "O29": [11.13, 3.67, 3.34], "O30": [5.88, 9.14, 3.41], "O31": [1.48, 3.14, 5.09], "O32": [8.21, 7.13, 0.59], "O33": [2.55, 6.49, 1.58], "O34": [5.38, 1.32, 9.15], "O35": [4.0, 4.14, 4.92], "O36": [0.9, 0.68, 3.74], "O37": [10.39, 8.42, 1.27], "O38": [9.08, 2.22, 2.79], "O39": [0.43, 2.06, 1.6], "O40": [10.5, 5.2, 9.89], "O41": [5.85, 4.47, 8.34], "O42": [8.43, 3.48, 5.41], "O43": [0.14, 6.98, 8.76], "O44": [8.76, 6.06, 5.4], "O45": [2.18, 11.55, 1.0], "O46": [9.72, 10.61, 9.69], "O47": [0.37, 5.49, 5.24], "O48": [2.37, 10.06, 9.78], "O49": [11.27, 2.87, 10.47], "O50": [2.61, 6.65, 6.09], "O51": [4.87, 4.12, 2.52], "O52": [2.78, 4.05, 7.15], "O53": [8.74, 4.79, 3.16], "O54": [9.83, 7.63, 7.18], "O55": [2.08, 3.88, 0.6], "O56": [8.58, 0.67, 0.89], "O57": [3.46, 8.61, 2.96], "O58": [8.94, 10.24, 7.17], "O59": [8.21, 9.15, 2.38], "O60": [2.93, 8.65, 7.65], "O61": [7.23, 0.16, 3.11], "O62": [4.5, 8.36, 5.51], "O63": [6.49, 4.88, 4.53], "O64": [12.04, 5.45, 0.88], "O65": [10.86, 0.6, 8.24], "O66": [10.53, 2.55, 6.63], "O67": [8.22, 3.13, 7.99], "O68": [8.02, 5.79, 7.86], "O69": [1.38, 7.4, 3.87], "O70": [1.12, 1.52, 7.31], "O71": [4.06, 1.26, -0.15], "O72": [6.72, 2.42, 1.75], "Si73": [2.38, 0.64, 6.76], "Si74": [1.17, 6.89, 5.38], "Si75": [8.08, 4.83, 4.62], "Si76": [5.0, 4.93, 3.92], "Si77": [8.91, 2.57, 6.63], "Si78": [0.38, 11.02, 4.43], "Si79": [1.68, 5.13, 1.58], "Si80": [2.34, -0.01, 11.17], "Si81": [4.96, 5.73, 8.9], "Si82": [11.41, 1.22, 6.86], "Si83": [0.97, 2.71, 0.21], "Si84": [2.16, 7.78, 2.51], "Si85": [0.64, 4.23, 4.26], "Si86": [2.52, 4.12, 8.73], "Si87": [3.27, 9.99, 8.44], "Si88": [7.87, 1.35, 2.16], "Si89": [11.62, 9.34, 1.76], "Si90": [11.41, 7.98, 7.39], "Si91": [5.91, 3.77, 1.33], "Si92": [10.19, 10.55, 8.15], "Si93": [8.62, 11.03, -0.79], "Si94": [7.47, 4.44, 8.57], "Si95": [5.99, -0.18, 8.91], "Si96": [4.7, 8.15, 3.91], "Si97": [9.28, 6.15, 6.92], "Si98": [3.75, 7.59, 6.74], "Si99": [-0.37, 5.43, 8.9], "Si100": [9.73, 3.69, 2.53], "Si101": [0.83, 0.6, 2.14], "Si102": [4.27, 1.99, 10.14], "Si103": [7.25, 6.03, -0.09], "Si104": [7.87, 10.96, 6.2], "Si105": [8.8, 8.56, 1.0], "Si106": [10.65, 4.21, 11.17], "Si107": [7.23, 10.04, 3.3], "Si108": [2.95, 3.27, 5.77], "N109": [7.71, 2.17, 10.58]}}, "gap_in_hse06_ev": 7.45, "gap_in_r2scan_ev": 6.3, "levels": [{"charges": "+1/0", "above_valence_edge_in_hse06_ev": 2.23, "below_conduction_edge_in_hse06_ev": 5.22, "above_valence_edge_in_r2scan_ev": 1.39}, {"charges": "0/−1", "above_valence_edge_in_hse06_ev": 3.77, "below_conduction_edge_in_hse06_ev": 3.68, "above_valence_edge_in_r2scan_ev": 2.95}, {"charges": "−1/−2", "above_valence_edge_in_hse06_ev": 6.16, "below_conduction_edge_in_hse06_ev": 1.29, "above_valence_edge_in_r2scan_ev": 4.97}], "vertical_levels": [{"from_charge": "+1", "to_charge": "0", "above_valence_edge_in_hse06_ev": 4.12, "below_conduction_edge_in_hse06_ev": 3.33}, {"from_charge": "0", "to_charge": "+1", "above_valence_edge_in_hse06_ev": 0.53, "below_conduction_edge_in_hse06_ev": 6.92}, {"from_charge": "0", "to_charge": "−1", "above_valence_edge_in_hse06_ev": 7.06, "below_conduction_edge_in_hse06_ev": 0.39}, {"from_charge": "−1", "to_charge": "0", "above_valence_edge_in_hse06_ev": 1.88, "below_conduction_edge_in_hse06_ev": 5.57}, {"from_charge": "−2", "to_charge": "−1", "above_valence_edge_in_hse06_ev": 3.38, "below_conduction_edge_in_hse06_ev": 4.07}], "u_by_charge_in_hse06_ev": {"0": 1.54, "−1": 2.39}, "states_in_hse06": [{"charge": "+1", "unpaired_electrons": 2, "carriers": "on or beside the defect", "lowest_of_the_charges_tried_at_fermi_levels": "below 2.23 eV", "formation_energy_in_hse06_ev": 2.04, "formation_energy_in_r2scan_ev": 2.76, "correction_included_in_hse06_ev": 0.48, "bonds_of_the_added_N": "O at 1.23, Si at 1.81 Å", "new_bonds_between_anions": ["O3–N109 at 1.23 Å"], "atoms_with_most_spin": [{"atom": "N109", "spin": 1.29}, {"atom": "O3", "spin": 0.49, "from_the_added_atom_angstrom": 1.2, "bonds": "N at 1.23, Si at 1.77 Å"}], "other_minima": [{"uncorrected_energy_over_this_in_hse06_ev": 0.15, "unpaired_electrons": 0}], "unpaired_electrons_tried_in_either_method": [0, 2], "starts": {"HSE06": 2, "r²SCAN": 28}, "largest_force_ev_per_angstrom": 0.023, "relaxed_positions_of_atoms_that_moved_over_0.15_angstrom": {"O3": [9.74, 3.32, 1.22], "O8": [1.04, 4.5, 8.83], "O17": [0.28, 8.04, 6.1], "O18": [10.61, 5.19, 7.15], "O19": [1.56, 4.54, 3.07], "O22": [7.83, 4.77, 10.09], "O29": [11.16, 3.39, 3.59], "O30": [5.93, 8.98, 3.43], "O31": [1.57, 3.2, 5.2], "O38": [8.99, 1.84, 3.19], "O40": [10.7, 5.41, 9.68], "O43": [0.32, 7.05, 8.51], "O44": [8.84, 6.11, 5.27], "O52": [3.03, 4.05, 7.17], "O53": [8.81, 4.55, 3.2], "O61": [7.01, 0.03, 3.06], "O68": [8.09, 5.8, 7.71], "Si88": [7.79, 1.2, 2.26], "Si90": [11.45, 8.07, 7.26], "Si99": [-0.2, 5.52, 8.65], "Si100": [9.7, 3.25, 3.0], "Si106": [10.86, 4.4, 10.88], "N109": [9.39, 3.88, 11.79]}}, {"charge": "0", "unpaired_electrons": 1, "carriers": "on or beside the defect", "lowest_of_the_charges_tried_at_fermi_levels": "above 2.23 eV and below 3.77 eV", "formation_energy_in_hse06_ev": 4.27, "formation_energy_in_r2scan_ev": 4.15, "bonds_of_the_added_N": "O at 1.37, Si at 1.75 Å", "new_bonds_between_anions": ["O3–N109 at 1.37 Å"], "atoms_with_most_spin": [{"atom": "N109", "spin": 0.75}, {"atom": "O3", "spin": 0.16, "from_the_added_atom_angstrom": 1.4, "bonds": "N at 1.37, Si at 1.65 Å"}], "other_minima": [{"uncorrected_energy_over_this_in_hse06_ev": 0.24, "unpaired_electrons": 1}, {"uncorrected_energy_over_this_in_hse06_ev": 0.98, "unpaired_electrons": 3}], "unpaired_electrons_tried_in_either_method": [1, 3], "starts": {"HSE06": 3, "r²SCAN": 30}, "largest_force_ev_per_angstrom": 0.03, "relaxed_positions_of_atoms_that_moved_over_0.15_angstrom": {"O3": [9.91, 3.46, 1.27], "O8": [1.02, 4.48, 8.84], "O17": [0.32, 8.06, 6.14], "O18": [10.62, 5.17, 7.13], "O19": [1.43, 4.57, 3.05], "O22": [7.79, 4.75, 10.12], "O29": [11.04, 3.47, 3.71], "O30": [5.94, 9.0, 3.42], "O32": [8.1, 7.22, 0.7], "O38": [8.99, 1.89, 3.18], "O40": [10.64, 5.37, 9.65], "O42": [8.35, 3.53, 5.6], "O43": [0.3, 7.01, 8.53], "O52": [2.98, 4.03, 7.17], "O53": [8.66, 4.53, 3.24], "O61": [7.03, 0.06, 3.08], "O64": [12.1, 5.59, 0.7], "Si88": [7.81, 1.24, 2.26], "Si99": [-0.24, 5.49, 8.67], "Si100": [9.67, 3.33, 2.9], "Si106": [10.73, 4.42, 10.93], "N109": [9.35, 4.22, 11.98]}}, {"charge": "−1", "unpaired_electrons": 0, "carriers": "on or beside the defect", "lowest_of_the_charges_tried_at_fermi_levels": "above 3.77 eV and below 6.16 eV", "formation_energy_in_hse06_ev": 8.04, "formation_energy_in_r2scan_ev": 7.1, "correction_included_in_hse06_ev": 0.32, "bonds_of_the_added_N": "O at 1.40, Si at 1.69, Si at 1.69 Å", "new_bonds_between_anions": ["O22–N109 at 1.40 Å"], "unpaired_electrons_tried_in_either_method": [0, 2], "starts": {"HSE06": 1, "r²SCAN": 28}, "largest_force_ev_per_angstrom": 0.008, "relaxed_positions_of_atoms_that_moved_over_0.15_angstrom": {"O3": [10.37, 3.63, 1.29], "O18": [10.59, 5.17, 7.17], "O19": [1.3, 4.6, 3.0], "O22": [8.65, 4.04, 10.99], "O23": [7.67, 10.24, 4.85], "O29": [11.06, 3.4, 3.84], "O31": [1.63, 3.18, 5.06], "O32": [7.94, 7.3, 0.86], "O33": [2.35, 6.41, 1.57], "O38": [9.06, 1.99, 3.04], "O40": [10.5, 5.08, 9.71], "O44": [8.9, 6.08, 5.23], "O49": [11.11, 2.78, 10.36], "O52": [2.93, 4.03, 7.17], "O53": [8.8, 4.57, 3.13], "O55": [1.84, 3.9, 0.55], "O59": [8.27, 9.37, 2.45], "O61": [7.02, 0.2, 3.12], "O64": [11.76, 5.53, 0.68], "O68": [8.03, 5.77, 7.63], "Si79": [1.33, 5.14, 1.49], "Si83": [0.8, 2.69, 0.15], "Si97": [9.35, 6.14, 6.78], "Si100": [9.85, 3.39, 2.74], "Si103": [7.16, 6.21, -0.01], "Si106": [10.33, 4.08, 11.09], "N109": [7.86, 4.86, 10.18]}}, {"charge": "−2", "unpaired_electrons": 1, "carriers": "on or beside the defect", "lowest_of_the_charges_tried_at_fermi_levels": "above 6.16 eV", "formation_energy_in_hse06_ev": 14.2, "formation_energy_in_r2scan_ev": 12.07, "correction_included_in_hse06_ev": 1.49, "bonds_of_the_added_N": "Si at 1.71, Si at 1.72 Å", "atoms_with_most_spin": [{"atom": "N109", "spin": 0.81}, {"atom": "O22", "spin": 0.11, "from_the_added_atom_angstrom": 2.3, "bonds": "Si at 1.58, Si at 1.78 Å"}], "other_minima": [{"uncorrected_energy_over_this_in_hse06_ev": 0.29, "unpaired_electrons": 1}], "unpaired_electrons_tried_in_either_method": [1], "starts": {"HSE06": 2, "r²SCAN": 22}, "largest_force_ev_per_angstrom": 0.036, "relaxed_positions_of_atoms_that_moved_over_0.15_angstrom": {"O1": [6.18, 6.21, 10.02], "O2": [6.49, -0.35, 7.55], "O3": [9.88, 3.83, 1.1], "O5": [5.14, 3.48, 0.12], "O7": [1.02, 1.27, 10.4], "O8": [1.27, 4.51, 9.02], "O9": [3.25, 2.75, 9.33], "O11": [6.92, 5.08, 1.13], "O12": [8.41, 0.86, 6.24], "O13": [3.75, 5.35, 9.38], "O15": [4.72, 10.12, 8.88], "O16": [8.66, 9.44, -0.2], "O18": [10.79, 5.02, 7.72], "O20": [1.77, 11.02, 5.09], "O22": [7.32, 3.96, 10.14], "O23": [7.54, 10.0, 4.9], "O26": [3.15, -0.05, 7.78], "O27": [7.1, 10.77, 9.59], "O28": [11.31, 10.67, 0.95], "O29": [11.19, 3.5, 3.53], "O30": [5.82, 9.14, 3.24], "O31": [1.6, 3.26, 5.2], "O32": [7.76, 7.3, 0.89], "O33": [2.33, 6.46, 1.53], "O34": [5.48, 1.29, 9.39], "O35": [4.16, 4.23, 4.94], "O36": [0.75, 0.74, 3.51], "O37": [10.32, 8.25, 1.44], "O38": [9.13, 2.07, 2.99], "O39": [0.03, 1.97, 1.33], "O40": [11.39, 5.58, 10.31], "O41": [5.88, 4.47, 8.05], "O42": [8.14, 3.28, 5.41], "O43": [0.5, 7.04, 8.63], "O44": [9.13, 5.7, 5.64], "O45": [1.86, 11.57, 0.72], "O48": [2.12, 10.26, 9.5], "O49": [10.96, 3.16, 10.37], "O51": [5.21, 4.05, 2.69], "O52": [3.05, 4.14, 7.19], "O53": [8.84, 4.66, 3.31], "O54": [9.94, 7.41, 7.37], "O55": [1.72, 3.92, 0.62], "O56": [8.64, 0.54, 1.01], "O58": [8.89, 10.1, 7.18], "O59": [8.3, 9.33, 2.46], "O63": [6.64, 5.21, 4.68], "O64": [11.69, 5.41, 1.34], "O65": [10.81, 0.53, 8.09], "O66": [10.41, 2.5, 6.53], "O67": [8.09, 2.8, 7.94], "O68": [8.21, 5.43, 8.01], "O71": [3.86, 1.27, -0.19], "O72": [6.87, 2.35, 1.7], "Si73": [2.39, 0.74, 6.62], "Si75": [8.18, 4.75, 4.75], "Si76": [5.2, 5.01, 3.97], "Si77": [8.78, 2.38, 6.55], "Si78": [0.36, 11.11, 4.27], "Si79": [1.38, 5.14, 1.65], "Si80": [2.08, 0.16, 10.95], "Si81": [5.21, 5.77, 8.8], "Si83": [0.59, 2.86, 0.07], "Si86": [2.81, 4.19, 8.76], "Si87": [3.22, 10.09, 8.32], "Si91": [6.11, 3.75, 1.38], "Si94": [7.4, 4.13, 8.57], "Si95": [5.99, -0.21, 9.08], "Si97": [9.51, 5.86, 7.21], "Si99": [0.03, 5.54, 9.13], "Si100": [9.81, 3.53, 2.65], "Si101": [0.53, 0.58, 1.92], "Si103": [7.61, 5.92, -0.12], "Si104": [7.79, 10.83, 6.25], "Si106": [10.37, 4.5, 11.28], "Si108": [3.1, 3.38, 5.79], "N109": [8.98, 5.38, 10.8]}}], "notes_on_the_results": {"warnings": ["HSE06 often shares a hole between two O in silica, as at five of our six sites of Al there, where spin resonance finds it on one."]}}